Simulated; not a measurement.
{"formula": "RbClO4", "space_group": "F-43m", "property": "second-order optical susceptibility", "method": {"name": "r²SCAN perturbation theory to third order, for the electrons at low frequency with the ions held", "program": "The DFT code, with our own scripts for the figures over directions", "known_error": "In our tests on 17 crystals with gaps over 1.5 eV in r²SCAN, a main entry was typically 15% from the one measured with infrared light and at worst 3 times it, in NaNO₂, and small entries were far rougher."}, "notes": ["The response has local fields but no excitons, and keeps r²SCAN's own gap, which is about 6.1 eV on its k-mesh, though a mesh can miss the band edges.", "d is half of χ⁽²⁾, in Voigt's notation with x, y and z along a, b and c. Symmetry, and Kleinman's at low frequency, gives the entries that aren't listed, and all change sign in the inverted crystal.", "A powder's d is Kurtz and Perry's root mean square over orientations, which ignores phase matching. The largest d is a size, without its sign.", "Miller's ratio is the powder's d over the cube of the mean linear susceptibility.", "A direction in square brackets is a lattice vector's.", "The remaining notes are on the crystal's structure and ground state.", "A real form can lie above another if it is made at high pressure or temperature. DFT can also misrank two forms, as r²SCAN puts rutile above anatase, and hcp Co above bcc.", "The gap in r²SCAN is typically 20 to 30% too narrow, by our tests."], "caution": "Some of these results are doubtful; see the notes after them.", "structure": {"cell": {"a": 7.614}, "sites": [["Rb", "4a", 0, 0, 0], ["Cl", "4b", 0.5, 0.5, 0.5], ["O", "16e", 0.39, 0.39, 0.39]], "relaxed_in": "r²SCAN", "starting_structure": "a calculated one from the Materials Project"}, "values": {"powder_d_pm_per_V": 0.37, "largest_d_with_pump_and_harmonic_polarised_alike_pm_per_V": 0.51, "light_polarised_for_that_d": "along [111]", "d_pm_per_V": {"d14": -0.44}, "refractive_index": 1.437, "miller_ratio_pm_per_V": 0.309}, "measured": ["Measured on RbClO4 (Pnma): refractive index 1.4701 (at 589 nm).", "Measured on RbClO4 (orthorhombic): refractive index 1.4701 (at 589 nm, single value)."], "ground_state": {"method": "r²SCAN", "program": "dft", "energy_above_hull_meV_per_atom": 53, "magnetic_order": "none"}, "notes_on_the_results": {"notes": ["A vibration at Γ is imaginary, at 44i cm⁻¹, so in r²SCAN the crystal would distort, unless zero-point motion or heat holds it. The values are for the structure as it stands.", "The remaining notes are on the crystal's structure and ground state.", "Another structure of this formula, a measured one (COD 5910290) in space group Pnma, lies 35 meV per atom below the crystal."]}, "run_times": {"this_property": ["r²SCAN DFPT Raman tensors and χ⁽²⁾ with their ground state (6 atoms, 3×3×3 k-mesh, 4×4×4 k-mesh for the density and further k-points of its own for the field's response): 14 s on 16 vCPUs (Intel Xeon)."]}}